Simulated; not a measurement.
{"formula": "TiAgB", "space_group": "R3m", "property": "Bader charges", "method": {"name": "r²SCAN, with Bader's analysis of the density", "program": "our DFT code", "known_error": "In our tests on over 100 crystals, our DFT code's and VASP's mean charges of an element differed by 0.01 e in the median, and by about 0.3 e at most, in perchlorates, where our DFT code's match a calculation with all the electrons."}, "notes": ["A Bader charge is not an oxidation state: in a salt it's usually smaller, and in an alloy it also counts how the atoms share the space.", "Our own script averages the atoms' charges, and gives any maximum of the density on a bond between two like atoms of a non-metal or metalloid to those atoms.", "Electrons between the atoms, as in an electride, count as an atom's unless the density has a maximum there."], "values": {"mean_charges_e": {"Ti": 1.34, "Ag": -0.43, "B": -0.92}, "mean_basin_volumes_Å3": {"Ti": 10.4, "Ag": 20.1, "B": 8.9}}, "structure": {"cell": {"a": 3.009, "c": 30.168}, "sites": [["Ti", "3a", 0, 0, 0], ["Ti", "3a", 0, 0, 0.103], ["Ag", "3a", 0, 0, 0.2573], ["Ag", "3a", 0, 0, 0.5126], ["B", "3a", 0, 0, 0.3848], ["B", "3a", 0, 0, 0.7182]], "relaxed_in": "r²SCAN", "starting_structure": "a calculated one from the Alexandria database"}, "ground_state": {"method": "r²SCAN", "program": "our DFT code", "energy_above_hull_meV_per_atom": 81, "magnetic_order": "none"}, "run_times": {"this_property": ["Our DFT code, r²SCAN single point with Bader charges (6 atoms, 1,024 k-points): 22 s on 4 vCPUs (Intel Xeon)."]}}